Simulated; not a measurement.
{"formula": "Ca2PdCu3As4", "space_group": "P-4m2", "property": "optical response and colour of a metal", "method": {"name": "r²SCAN", "program": "dft", "known_error": "In our tests on 21 metals, its reflectance near 633 nm missed the measured one by 4 percentage points in the median, but by 19 to 28 in copper, TiN and AuAl₂, and in an earlier test by 38 in VN."}, "notes": ["The spectrum is that of independent particles, without local fields or spin–orbit coupling. The free electrons' damping isn't calculated, but taken as 0.1 eV. The transitions between bands are smeared by 0.1 eV, and their lifetimes, which would smooth peaks and dips, are left out.", "A reflectance is a flat surface's at normal incidence, and the colour is that of its mirror reflection in daylight. They and ε are means over polarisations. The film is free-standing and has that mean ε, and the sunlight is AM1.5G. The sphere is far smaller than the wavelength, and a value for a range is a mean over photon energy. The dip is the lowest clear local minimum from 390 to 750 nm, and its place is only rough.", "r²SCAN puts the filled d bands of Cu too high, so any transitions from them begin too low, in a true metal by some tenths of an eV.", "The lowest plasmon is taken as the first energy at which ε₁ rises through zero with an ε₂ under 2, or under 5 if that zero is sharp. The strongest peak of energy loss can lie far higher. Over 8 eV ε₁ often grazes zero, so the plasmon can be many eV wide, and another zero could have counted. Its energy hasn't been tested against measurement."], "structure": {"cell": {"a": 4.23, "c": 10.04}, "sites": [["Ca", "2g", 0, 0.5, 0.2475], ["Pd", "1a", 0, 0, 0], ["Cu", "1b", 0.5, 0.5, 0], ["Cu", "2g", 0, 0.5, 0.6276], ["As", "1c", 0.5, 0.5, 0.5], ["As", "1d", 0, 0, 0.5], ["As", "2g", 0, 0.5, 0.8622]], "relaxed_in": "r²SCAN", "starting_structure": "a calculated one from the Alexandria database"}, "values": {"unscreened_plasma_energy_of_free_electrons_eV": 4.27, "least_unscreened_plasma_energy_over_polarisations_eV": 3.41, "polarisation_of_plasmon_and_onset": "across c", "lowest_plasmon_eV": 15.06, "interband_onset_eV": null, "reflectance_percent": {"450 nm": 38, "550 nm": 32, "633 nm": 47, "650 nm": 49}, "permittivity_at_633_nm": {"ε1": -0.77, "ε2": 5.3}, "dip_in_reflectance": {"wavelength_nm": 550, "reflectance_percent": 32}, "interband_ε2": {"0.5 eV": 65, "0.75 eV": 48, "1 eV": 32, "1.25 eV": 16, "1.5 eV": 6.8, "2 eV": 5.0, "3 eV": 11, "5 eV": 7.3}, "plasmonic_quality_−ε1/ε2_at_633_nm": 0.15, "colour_CIELAB": {"L*": 67, "a*": 10, "b*": -2, "C*": 10}, "sunlight_absorbed_by_an_opaque_piece_percent": 42, "daylight_through_a_10_nm_film_percent": 50, "width_of_hyperbolic_range_eV": 0.08, "absorption_of_a_small_sphere_in_water_um2_per_um3": {"400 to 700 nm": 21, "700 to 1350 nm": 7.8}, "mean_interband_ε2_from_800_to_2500_nm": 32}, "ground_state": {"method": "r²SCAN", "program": "dft", "energy_above_hull_meV_per_atom": 63, "magnetic_order": "none"}, "notes_on_the_results": {"notes": ["The free electrons' plasma energy is 4.27 eV (4.6 across c and 3.4 along c). The plasmon is given for light polarised across c, where the crystal conducts best. That polarisation's ε₁ first rises through zero at 2.20 eV, but with an ε₂ of 5.1 that is too damped to count as a plasmon. The lowest zero that is sharp, or has little loss, is the plasmon at 15.06 eV. By axis, the lowest plasmons are: none under 8 eV (a zero at 2.20 eV is too damped) across c and 1.51 eV along c.", "Up to 8 eV, the mean ε₂ of the transitions between bands has local peaks of 11 at 3.0 eV and 7.2 at 7.0 eV. For light polarised across c, the ε₂ of the transitions between bands is already over 1 at 0.3 eV, the lowest energy that is looked at, so no onset is given. A clear window, in which it stays under 1 just above the plasmon, is looked for only where the plasmon lies under 5 eV.", "At 633 nm, by axis, ε is −4.7 + 5.5i across c and 7.1 + 4.8i along c. Depending on the polarisation, it reflects 57% across c and 26% along c, a contrast of 31 points.", "Between 0.5 and 5 eV, a small sphere of it in water absorbs with its most prominent peak at 2.08 eV, where its cross-section for each volume is 30 μm² per μm³ and ε is −2.6 + 5.2i for the polarisation that absorbs most. By 5 eV that cross-section has risen further, to 62. The sphere's plasmon needs ε₁ near −3.5 and a small ε₂.", "From 1.83 eV to 1.91 eV the crystal is hyperbolic: ε₁ is negative for one polarisation and positive for another, and in both larger in size than ε₂. The loss matters least at 1.87 eV, where ε is −6.6 + 5.6i across c and 5.6 + 4.8i along c. Its lower end is set by the positive ε₁, and just beyond it ε is 4.9 + 4.9i along c. Its upper end is set by the negative ε₁, and just beyond it ε is −5.5 + 5.5i across c."]}, "run_times": {"this_property": ["r²SCAN single point with independent-particle optics (10 atoms, 300 k-points, 75-point k-mesh for the optics, 147 bands, k·p interpolation between the k-points): 86 s on 4 vCPUs (AMD EPYC)."]}}